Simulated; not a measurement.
{"property": "capture of carriers at a defect's level", "host": "β-Si₃N₄", "formula": "Si3N4", "space_group": "P6_3/m", "defect": "B on a site of Si next to Ti on a site of Si", "symbol": "B_Si–Ti_Si", "level": "(-1/-2)", "series": ["Capture at the levels of B_Si–Ti_Si in β-Si₃N₄", "Capture at the (-1/-2) level of B_Si in β-Si₃N₄, alone and with a neighbouring defect", "Capture at the (-1/-2) level of Ti_Si in β-Si₃N₄, alone and with a neighbouring defect"], "method": "Every value is calculated by DFT, and not measured, in our plane-wave PAW DFT code. Each is under its method's name: the screened hybrid HSE06; DD-r²SCAN, which is r²SCAN with a share of 1/ε∞ = 0.248 of unscreened exact exchange; the middle-range hybrid HISS; or plain r²SCAN, whose gap is too narrow. The cell has 168 sites, on r²SCAN's lattice, with one mean-value k-point and smooth cutoffs centred on 480 eV (HSE06 and HISS) and 510 eV (DD-r²SCAN and r²SCAN). Each charge's start came from a search of many sites, shapes and spins in r²SCAN and HSE06, on an earlier build. HSE06 relaxed those starts. To find two states that a downhill path joins, one charge's structure is then given the other charge and relaxed. Each method relaxed both states at those spins, and followed each along the line through the minima, with closed shells kept unpolarised. Lower electronic states were searched for at both minima's structures, and not at the other points. The points take a looser SCF tolerance than the default, which moved a test's energy by under 0.2 meV. Where the carrier leaves its orbital on the defect, the difference of the two curves is extended as a straight line. Levels have Kumagai and Oba's correction (Phys. Rev. B 89, 195205), and count from that method's own band edges. The ions beyond the cell are added, as a second vibration that a point charge displaces, to the relaxation energies, Huang–Rhys factors, light, barriers and cross-sections. Cross-sections follow Alkauskas, Yan and Van de Walle (Phys. Rev. B 90, 075202), on each method's anharmonic curves. All take HSE06's electron–phonon coupling with the bands within 26 meV of the edge, uncorrected for the cell's charge, and a point charge's Sommerfeld factor at HSE06's harmonic mean mass. That analysis is by our own code. There is no spin–orbit coupling, dispersion term, vibrational entropy or narrowing of the gap by vibrations.", "lab_check": {"result": "This kind missed most of the marks that were set before it was compared with measurements. Only its levels passed. The figures are HSE06's, mostly for Si, Ge and GaN, and no gate oxide or silicon nitride was checked.", "levels": "Passed in HSE06 and DD-r²SCAN, and missed in the other two. 55 of 57 were found, and missed by 0.13 eV on average (10% of the gap), and by up to 0.67. DD-r²SCAN's missed by 0.13, HISS's by 0.18 and r²SCAN's by 0.28. Differences within a host missed by 0.14 eV, which is 90% of their mean size, though those over 0.2 eV had the right sign in 93% of pairs. The only three in oxides (Ga₂O₃ and ZnO) were all about 0.4 eV too shallow (34 to 71% of their depth). HSE06's gaps of GaN and AlN are 8% too narrow, and the other hybrids' 5 to 16% too wide. Oxides' gaps may be further off.", "relaxation_energies": "Missed. 20 were too large by 0.17 eV on average (53% of the measured mean), as an offset and not a factor, and the other hybrids' were larger still. In GaN about 0.07 eV of that comes from how the measured ones are defined. Changes within a host were good to 28%, and those over 0.1 eV had the right sign in 96% of pairs. Ten phonon energies were 37% too low, largely as they leave out the ions beyond the cell.", "light": "Missed. All 16 energies were too low, by 0.45 eV on average (17%; DD-r²SCAN's missed by 12% and HISS's by 11%) and by up to 1.3 in ZnO, though changes over 0.2 eV within a host all had the right sign. Ten widths in GaN were within 11% on average, but their order was unreliable.", "cross_sections": "Missed badly. 30 of 44 got a value. The 16 that release under three times their relaxation energy were off by a median factor of 10, and by up to 10⁵. The other 14 were off by a median factor of about 6,000, and by up to 10¹⁰ or more, nearly all too low, as were all 7 at attractive centres.", "barriers": "Missed. The cross-sections' own had a value for only 11, which missed by 0.02 eV on average, or as much as their size. Of the 16 classical barriers on the curves, 8 were under 0.1 eV, and the rest were 0.12 to 2.3 eV. So a high barrier or a small cross-section here doesn't show that the real capture is slow."}, "known_error": "A random sample, of 69 levels of 25 defects, was repeated in HSE06 in a cell about twice as large, at one k-point. In gaps over 2 eV the levels moved by 0.3% of the gap on average, the relaxation energies by 1.5% of their mean and the barriers by 5% of theirs. In narrower gaps those were 1.3%, 7% and 27%, the last mostly in a few cases. Cross-sections typically moved under twofold, but at worst by over 10⁵ (in Ge). By the later, fuller set of those repeats, about one in nine distances between the minima, and one in seven Huang–Rhys factors, moved by 10% or more. Searching 26 crossings in all coordinates changed their barriers by about 20% of their mean, and lowered 5 by over 0.1 eV. In a small cell, VASP's HSE06 repeated 172 sums of the two relaxation energies to 0.3% of their mean in the wider gaps, and to 0.5% in the narrower. In one more it ended in another electronic state, and was 55% higher. A barrier that rests on an extended curve is rough. Searching 61 defects again, with three times the random moves, found a lower state at 7 of their 183 stable charges (4%).", "definitions": "Q is the mass-weighted distance along the straight line from the higher charge's minimum (x = 0) to the lower's (x = 1). A charge's relaxation energy is its energy at the other's structure above its own minimum. Its phonon energy is from the cell's curvature along Q about that minimum, and its Huang–Rhys factor counts the phonons in its relaxation. A barrier on the curves is the least classical energy at which the two states meet, with the carrier at its band's edge. Tunnelling or a crossing off the line can make a real activation energy far lower, and a repulsive centre's field adds to it. Marcus's is (released − λ)²/4λ, for the mean relaxation energy λ, where the two are within twofold. A capture is inverted if it releases more than the final charge's relaxation energy. Light's energies are vertical ones, between the level and that band's edge. They're given where they lie in the gap and both charges keep the carrier on the defect, and don't show that it glows. A width is at half height, for a Gaussian. It takes one vibration along the line for all those in the cell, and so is narrower than they would give wherever soft and stiff ones both take part. A cross-section is for direct capture by many phonons alone, into one final structure, and is the coefficient over √(3kT/m), with the density-of-states mass. It leaves out capture through excited or hydrogen-like states, other vibrations, Auger capture and light, so a real one can be far larger. The carrier is taken to be in its band, though many oxides trap holes by themselves. A host's atom between the sites, with an empty site beside it, has sometimes just swung aside by about 1 Å, with its bonds whole. A small v is a vacancy.", "notes_with_values_in_HSE06_unless_they_name_another_method": ["Some of these results are doubtful; see the notes after them."], "band_gap_eV": {"HSE06": 5.77, "DD-r²SCAN": 6.95, "HISS": 6.62, "r²SCAN": 4.99}, "level_above_valence_band_eV": {"HSE06": 4.06, "DD-r²SCAN": 4.48, "HISS": 4.25, "r²SCAN": 3.66}, "distance_between_the_minima_u½Å": {"HSE06": 1.08, "DD-r²SCAN": 1.07, "HISS": 1.03, "r²SCAN": 1.13}, "longest_move_of_an_atom_Å": {"HSE06": 0.1, "DD-r²SCAN": 0.09, "HISS": 0.1, "r²SCAN": 0.11}, "part_of_each_relaxation_energy_from_ions_beyond_the_cell_eV": 0.21, "states": [{"charge": -1, "net_spin_μB": 0, "structure_in_HSE06": "One B lies on a 4-fold site of Si, with 4 N at 1.57 to 1.66 Å. One Ti lies on a 4-fold site of Si, with 4 N at 1.84 to 1.93 Å. Those two atoms are 2.86 Å apart.", "relaxation_energy_eV": {"HSE06": 0.76, "DD-r²SCAN": 0.8, "HISS": 0.84, "r²SCAN": 0.72}, "phonon_energy_meV": {"HSE06": 65, "DD-r²SCAN": 68, "HISS": 72, "r²SCAN": 59}, "Huang_Rhys_factor": {"HSE06": 10.0, "DD-r²SCAN": 10.0, "HISS": 10.0, "r²SCAN": 10.0}}, {"charge": -2, "net_spin_μB": 1, "structure_in_HSE06": "One B lies on a 4-fold site of Si, with 4 N at 1.50 to 1.70 Å. One Ti lies on a 4-fold site of Si, with 5 N at 1.91 to 2.68 Å. Those two atoms are 2.82 Å apart.", "relaxation_energy_eV": {"HSE06": 0.76, "DD-r²SCAN": 0.81, "HISS": 0.85, "r²SCAN": 0.7}, "phonon_energy_meV": {"HSE06": 63, "DD-r²SCAN": 66, "HISS": 70, "r²SCAN": 57}, "Huang_Rhys_factor": {"HSE06": 10.0, "DD-r²SCAN": 11.0, "HISS": 11.0, "r²SCAN": 10.0}}], "electron_capture": {"reaction": "B_Si–Ti_Si(-1) + e⁻ → B_Si–Ti_Si(-2)", "centre": "repulsive", "energy_released_eV": {"HSE06": 1.71, "DD-r²SCAN": 2.47, "HISS": 2.37, "r²SCAN": 1.33}, "Marcus's_barrier_eV": {"HSE06": 0.3, "DD-r²SCAN": 0.86, "HISS": 0.69, "r²SCAN": 0.14}, "emitted_light_eV": {"HSE06": 0.95, "DD-r²SCAN": 1.66, "HISS": 1.52, "r²SCAN": 0.63}, "its_width_at_0_K_eV": {"HSE06": 0.58, "DD-r²SCAN": 0.61, "HISS": 0.63}, "absorbed_light_that_frees_the_carrier_eV": {"HSE06": 2.47, "DD-r²SCAN": 3.28, "HISS": 3.21, "r²SCAN": 2.05}, "direct_multiphonon_cross_section_at_300_K_cm²": {"HSE06": 2.8e-19, "DD-r²SCAN": 2.2e-22, "HISS": 2e-21, "r²SCAN": 3e-18}, "its_range_among_the_hybrids_in_decades": 3.1, "in_HSE06": {"coupling_eV_per_u½Å": 0.084, "coupling_taken_at": "B_Si–Ti_Si(-2)", "Sommerfeld_factor_at_300_K": 0.0019, "coefficient_at_300_K_cm³_per_s": 3.9e-12, "cross_section_cm²": {"150 K": 3.2e-20, "450 K": 1e-18}, "its_activation_energy_near_300_K_eV": 0.08}}, "hole_capture": {"reaction": "B_Si–Ti_Si(-2) + h⁺ → B_Si–Ti_Si(-1)", "centre": "attractive", "energy_released_eV": {"HSE06": 4.06, "DD-r²SCAN": 4.48, "HISS": 4.25, "r²SCAN": 3.66}, "barrier_on_the_curves_eV": {"HSE06": "over 2.5", "DD-r²SCAN": "over 2.5", "HISS": "over 2.5", "r²SCAN": "over 2.5"}, "Marcus's_barrier_eV": {"HSE06": "over 2.5", "DD-r²SCAN": "over 2.5", "HISS": "over 2.5", "r²SCAN": "over 2.5"}, "emitted_light_eV": {"HSE06": 3.3, "DD-r²SCAN": 3.67, "HISS": 3.42, "r²SCAN": 2.94}, "its_width_at_0_K_eV": {"HSE06": 0.58, "DD-r²SCAN": 0.6, "HISS": 0.62, "r²SCAN": 0.56}, "absorbed_light_that_frees_the_carrier_eV": {"HSE06": 4.82, "DD-r²SCAN": 5.29, "HISS": 5.1, "r²SCAN": 4.36}, "doubts_on_the_cross_section": "In HSE06 the capture releases over three times its relaxation energy, where one vibration gives far too little, and other routes usually take over. An attractive centre often captures much faster through its hydrogen-like states.", "direct_multiphonon_cross_section_at_300_K_cm²": {"HSE06": "under 1e-24", "DD-r²SCAN": "under 1e-24", "HISS": "under 1e-24", "r²SCAN": "under 1e-24"}, "in_HSE06": {"coupling_eV_per_u½Å": 0.02, "coupling_taken_at": "B_Si–Ti_Si(-1)", "Sommerfeld_factor_at_300_K": 41.0}}, "agreement_between_methods": {"the_level_lies": {"in the gap's upper half": "HSE06, DD-r²SCAN, HISS and r²SCAN"}, "the_lower_barrier_on_the_curves_is": {"the electron's": "HSE06, DD-r²SCAN, HISS and r²SCAN"}, "the_electron's_capture_is": {"inverted": "HSE06, DD-r²SCAN, HISS and r²SCAN"}, "the_hole's_capture_is": {"inverted": "HSE06, DD-r²SCAN, HISS and r²SCAN"}, "range_of_λ_among_the_hybrids_as_percent_of_its_mean": 11}, "atoms_in_HSE06": {"orbital_that_takes_the_carrier": "By Löwdin's projections at x = 0.5 and one k-point, which can make like atoms differ, it has 83% on Ti1 (mostly d), and 1% on the half of the atoms that is furthest from the defect.", "bonds_and_near_distances_that_change_most_Å_from_-1_to_-2": ["N7–Ti1 1.933 → 2.049", "N4–Ti1 2.773 → 2.678", "N1–Ti1 1.839 → 1.910", "N1–B1 1.565 → 1.498", "N5–Ti1 1.890 → 1.946", "N6–Ti1 1.890 → 1.946"], "columns": "atom | place at x = 0, in Å from the defect's middle | move to x = 1, in Å | moments at x = 0 and 1, in μB | Bader charges likewise", "nearest_atoms": ["B1 | -0.51 1.33 0.00 | 0.03 0.03 0.00 | 0.00 0.01 | 2.26 2.26", "Ti1 | 0.51 -1.33 0.00 | -0.09 0.02 0.00 | 0.00 0.80 | 2.15 1.88", "N1 | 0.80 0.48 0.00 | -0.02 0.08 0.00 | 0.00 0.01 | -2.01 -2.16", "N2 | -0.57 2.19 1.35 | -0.02 0.02 0.01 | 0.00 0.00 | -2.33 -2.33", "N3 | -0.57 2.19 -1.35 | -0.02 0.02 -0.01 | 0.00 0.00 | -2.33 -2.33", "N4 | -1.77 0.25 0.00 | 0.00 -0.01 0.00 | 0.00 0.00 | -2.30 -2.30", "N5 | -0.23 -1.99 -1.61 | -0.02 -0.02 -0.08 | 0.00 0.02 | -2.16 -2.26", "N6 | -0.23 -1.99 1.61 | -0.02 -0.02 0.08 | 0.00 0.02 | -2.17 -2.26", "N7 | 2.26 -2.16 0.00 | 0.00 -0.04 0.00 | 0.00 0.02 | -2.17 -2.27"]}, "curves_in_HSE06": {"columns": "x | Q in u½Å | the cell's energy in eV above its own minimum, of B_Si–Ti_Si(-1) | of B_Si–Ti_Si(-2). Brackets mark a point that the curve leaves out, as one charge's electrons are changing their state there or before it, and a dash one that wasn't obtained.", "points": ["-2.02 | -2.18 | 2.613 | (5.002)", "-1.51 | -1.62 | 1.411 | 3.478", "-1.00 | -1.08 | 0.610 | 2.227", "-0.50 | -0.53 | 0.146 | 1.241", "0.00 | 0.00 | 0.000 | 0.551", "0.25 | 0.27 | 0.036 | 0.309", "0.50 | 0.54 | 0.141 | 0.137", "0.75 | 0.81 | 0.314 | 0.034", "1.00 | 1.08 | 0.553 | 0.000", "1.51 | 1.62 | 1.228 | 0.138", "2.05 | 2.21 | 2.241 | 0.597", "2.62 | 2.82 | 3.572 | 1.397", "3.22 | 3.46 | 5.285 | 2.597"]}, "host_crystal": {"primitive_cell_Å": ["0.0000 0.0000 -2.9061", "3.8027 -6.5865 0.0000", "-7.6055 0.0000 0.0000"], "supercell_matrix": [[0, 2, 1], [0, 1, -1], [-4, -1, 0]], "nearest_image_Å": 13.2, "means_over_directions_in_r²SCAN": {"optical_permittivity": 4.02, "static_permittivity": 7.75, "mean_longitudinal_optical_phonon_meV": 130}, "masses_of_one_band_and_valley_in_HSE06": {"electron": {"density_of_states": 0.71, "harmonic_mean": 0.47}, "hole": {"density_of_states": 1.0, "harmonic_mean": 0.96}}}, "notes_on_the_results": {"notes_with_values_in_HSE06_unless_they_name_another_method": ["In the search for starts this pair at -2 lay above its separated parts at every Fermi level, so there it isn't bound, and would last only while they can't move."]}, "run_times": ["HSE06 relaxation and search for lower electronic states in our DFT code, 3 runs (168 atoms): 21 to 31 s each on one H100.", "HSE06 in our DFT code: both charges' relaxations, the points of both curves, and the searches for lower electronic states (168 atoms): 163 s on one H100.", "HSE06 relaxation of the perfect supercell, and band edges in the primitive cell, in our DFT code (168 atoms): 27 s on one H200.", "HSE06 electron–phonon couplings with the band edges in our DFT code (168 atoms): 115 s on one H100.", "DD-r²SCAN in our DFT code: both charges' relaxations, the points of both curves, and the searches for lower electronic states (168 atoms): 187 s on one H100.", "DD-r²SCAN relaxation of the perfect supercell, and band edges in the primitive cell, in our DFT code (168 atoms): 17 s on one H200.", "HISS in our DFT code: both charges' relaxations, the points of both curves, and the searches for lower electronic states (168 atoms): 248 s on one H100.", "HISS relaxation of the perfect supercell, and band edges in the primitive cell, in our DFT code (168 atoms): 37 s on one H200.", "r²SCAN in our DFT code: both charges' relaxations, the points of both curves, and the searches for lower electronic states (168 atoms): 629 s on 32 vCPUs (AMD EPYC 9755).", "r²SCAN relaxation of the perfect supercell, and band edges in the primitive cell, in our DFT code (168 atoms): 12 s on 32 vCPUs (AMD EPYC)."]}